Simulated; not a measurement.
{"formula": "WO3", "space_group": "Pbcn", "property": "point defect", "of": {"defect": "Cl on O's site", "site": ["O", "8d", 0.2181, 0.4948, 0.0122]}, "method": {"name": "HSE06 supercell at one k-point, with the atoms held where r²SCAN left them after a search in PBEsol, and corrected for its size", "program": "VASP 6.6.1, with our DFT code for the band gap and the permittivities, and pydefect 0.10.1 for the correction", "known_error": "Twenty donors' levels were 0.13 eV from measured ones on average, but the eight deeper than 0.1 eV were 0.3 off and the worst 1.2."}, "notes": ["Only the nearest neighbours are listed, so longer bonds may be left out.", "A shallow level's depth isn't the hybrid's own, since the model takes its mass and permittivity from the study in r²SCAN. In such a compound of W, HSE06's gap may be too wide as well as too narrow, and the levels' depths err with it.", "The remaining notes are on the crystal's structure and ground state.", "A measured crystal that otherwise matches it is reported with a distortion to a lower symmetry, which the calculated one lacks.", "The gap in r²SCAN is typically 20 to 30% too narrow, by our tests."], "caution": "Some of these results are doubtful; see the notes after them.", "values": {"host_band_gap_eV": 2.88, "stable_charges": [1, 0], "further_charges_may_be_stable": true, "transition_levels": [{"charges": "+1/0", "above_valence_band_eV": 2.88, "below_conduction_band_eV": 0.0, "kind": "shallow donor"}]}, "structure": {"cell": {"a": 7.338, "b": 7.769, "c": 7.58}, "sites": [["W", "8d", 0.2482, 0.2181, 0.0279], ["O", "8d", 0.0004, 0.2206, 0.9655], ["O", "8d", 0.2144, 0.2424, 0.2594], ["O", "8d", 0.2181, 0.4948, 0.0122]], "relaxed_in": "r²SCAN", "starting_structure": "a calculated one from the Materials Project"}, "ground_state": {"method": "r²SCAN", "program": "our DFT code", "energy_above_hull_meV_per_atom": 0, "magnetic_order": "none"}, "notes_on_the_results": {"notes": ["Charges from +1 to −1 were calculated, in a supercell of 64 atoms whose images lie 10.5 Å apart. There, at one mean-value k-point, away from Γ, VASP relaxed ten defect structures with PBEsol, and then, with r²SCAN, the best at each charge that the defect held. A relaxation stops, often at its first step in the second functional, once it is predicted to gain under 4 meV more in the first or 8 meV in the second, and that gain is counted. One that runs out of steps may have up to 50 meV left. The size correction (after Kumagai and Oba) uses a static permittivity of 11 to over 200 by axis. Of three sites it is on the one that is lowest at a charge of +1, by 0.23 and 0.61 eV in PBEsol. Its other charges were started only there, and on another site its levels may differ.", "VASP then ran HSE06 on two of the defect's structures and on the perfect cell, with the atoms held. Those are the states that were stable in r²SCAN or might become so, and the hybrid hasn't tested any other charge. The valence-band top is the perfect cell's highest level, moved by r²SCAN's step from its k-point to the true top, and the gap of 2.9 eV is HSE06's by our DFT code. These values leave out spin–orbit coupling, which narrows the ground state's gap by 0.07 eV.", "As the Fermi level rises through the gap, the defect's charge goes from +1 to 0. (+1/0) is shallow: no deeper state of its electron was found, and a hydrogen-like model with a calculated band mass of 0.42 free-electron masses binds it by under 0.01 eV. No negative state was found to be stable in the gap.", "Counting from the valence-band top, the study from r²SCAN's energies, in the same gap, has (+1/0) shallow, under 0.01 eV from the conduction-band bottom by a hydrogen-like model.", "At a charge of +1, it has 2 W at 2.40 to 2.46 Å and 6 O at 2.75 to 2.91 Å, where O had 2 W at 1.76 to 2.16 Å and 5 O at 2.69 to 2.80 Å, and lies 0.7 Å off the site.", "In HSE06 some of the charge is in a band at a charge of 0, so that state is left out.", "At a charge of −1 the extra electrons spread widely from each of the search's usual starting structures that settled in PBEsol, whose conduction band lies too low. So four distorted starting structures were relaxed again at a k-point where that band lies 0.39 eV higher. None gave a settled structure with those electrons localised in the gap. A DX centre isn't ruled out.", "These further numbers aren't settled. A state at a charge of 0 isn't counted, since some of the charge is in a band. If it is counted, then by HSE06's own states, at +1 and 0, (+1/0) lies 0.32 eV inside the conduction band. The energy of so spread an electron depends on the cell. At its one k-point, the perfect crystal's lowest empty level lies 0.32 eV above the conduction-band bottom, and the electron gains up to 0.15 eV by exchange with itself."]}, "run_times": {"this_property": ["Our DFT code, HSE06 single point (32 atoms, 3×3×3 k-mesh): 70 s on 16 vCPUs (AMD EPYC).", "Our DFT code, r²SCAN single point with band energies (32 atoms, 54 k-points, bands at 4 k-points): 9 s on 16 vCPUs (AMD EPYC).", "Our DFT code, r²SCAN DFPT Γ-point phonons, permittivity and Born charges with their ground state (32 atoms, 36 k-points, further k-points of its own for the field's response): 3.5 min on 16 vCPUs (AMD EPYC).", "Our DFT code, r²SCAN DFPT Γ-point phonons with their ground state (32 atoms, 128 k-points): 3.9 min on 16 vCPUs (AMD EPYC).", "pydefect, finite-size charge corrections, 12 runs: 2 to 4 s each on 4 vCPUs, summing to 29 s.", "Its runs, timed or not, include those on the perfect crystal, and the semilocal search for the defect's structures."]}}